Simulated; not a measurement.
{"formula": "TlB3O5", "space_group": "C2/c", "property": "band gap", "method": {"name": "HSE06, without phonons or spin–orbit coupling, but for the values that name the coupling", "program": "dft", "known_error": "In our tests on 56 compounds of Tl, Pb or Bi, HSE06 without spin–orbit coupling missed the measured gap by 0.5 eV on average, and was usually too wide."}, "notes": ["HSE06's band edges were sought on its k-mesh, at points where the ground state's bands lie at or near their edges, and where its own levels pointed to a narrower gap. So a place that symmetry doesn't fix is usually taken from those bands, and is only rough.", "The change that spin–orbit coupling makes to the gap is from HSE06 made self-consistent with it.", "In our tests on 16 gaps under 4 eV, HSE06 with the coupling was 0.2 eV narrower than measured on average, and it can be 1 eV narrower in an ionic crystal.", "Coordinates of k are in the reciprocal axes of the conventional cell."], "values": {"band_gap_eV": 4.71, "gap_type": "direct", "valence_top_at": "near k = (0.61, 0, −0.14)", "conduction_bottom_at": "near k = (0.61, 0, −0.14)", "least_direct_gap_eV": 4.71, "band_gap_with_spin_orbit_eV": 4.46, "least_direct_gap_with_spin_orbit_eV": 4.46}, "structure": {"cell": {"a": 9.991, "b": 8.849, "c": 9.112, "beta": 103.28}, "sites": [["Tl", "8f", 0.0826, 0.1497, 0.4406], ["B", "8f", 0.0732, 0.462, 0.9333], ["B", "8f", 0.1793, 0.2524, 0.8198], ["B", "8f", 0.1997, 0.4893, 0.2343], ["O", "8f", 0.0788, 0.488, 0.0985], ["O", "8f", 0.0897, 0.3046, 0.9025], ["O", "8f", 0.1558, 0.4395, 0.3677], ["O", "8f", 0.1921, 0.1003, 0.8039], ["O", "8f", 0.2496, 0.3534, 0.7521]], "relaxed_in": "r²SCAN", "starting_structure": "a calculated one from the Materials Project"}, "ground_state": {"method": "r²SCAN", "program": "dft", "energy_above_hull_meV_per_atom": 0, "band_gap_eV": 4.05, "band_gap_with_spin_orbit_eV": 3.79, "magnetic_order": "none"}, "run_times": {"this_property": ["HSE06 single point with band energies, 2 runs (36 atoms): 27 s (12 k-points, bands at 3 k-points) and 55 s (16 k-points, bands at 8 k-points) on 16 vCPUs (AMD EPYC).", "HSE06+SOC single point with band energies (36 atoms, 12 k-points, bands at 3 k-points): 2.7 min on 32 vCPUs (AMD EPYC).", "Together these used 1.8 vCPU-hours."]}}